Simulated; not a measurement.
{"formula": "Sr3AlTi2O9", "space_group": "P-3m1", "property": "Bader charges", "method": {"name": "r²SCAN, with Bader's analysis of the density", "program": "our DFT code", "known_error": "In our tests on over 100 crystals, our DFT code's and VASP's mean charges of an element differed by 0.01 e in the median, and by about 0.3 e at most, in perchlorates, where our DFT code's match a calculation with all the electrons."}, "notes": ["Sites are numbered by element in the order of the structure's list, and are given only where an element's atoms differ by 0.05 e or more.", "A Bader charge is not an oxidation state: in a salt it's usually smaller, and in an alloy it also counts how the atoms share the space.", "Our own script averages the atoms' charges, and gives any maximum of the density on a bond between two like atoms of a non-metal or metalloid to those atoms.", "Electrons between the atoms, as in an electride, count as an atom's unless the density has a maximum there.", "The remaining notes are on the crystal's structure and ground state.", "r²SCAN can give a metal moments that are too large, or that the real one lacks, and can choose the wrong order."], "caution": "The crystal's structure or ground state is in some doubt; see the notes after the results.", "values": {"mean_charges_e": {"Sr": 1.62, "Al": 2.6, "Ti": 2.33, "O": -1.35}, "charges_of_unlike_sites_e": {"O1": -1.29, "O2": -1.38}, "mean_basin_volumes_Å3": {"Sr": 15.2, "Al": 3.1, "Ti": 6.6, "O": 12.5}}, "structure": {"cell": {"a": 5.474, "c": 6.707}, "sites": [["Sr", "1a", 0, 0, 0], ["Sr", "2d", "1/3", "2/3", 0.3319], ["Al", "1b", 0, 0, 0.5], ["Ti", "2d", "1/3", "2/3", 0.8232], ["O", "3e", 0.5, 0, 0], ["O", "6i", 0.1644, 0.8356, 0.6635]], "relaxed_in": "r²SCAN", "starting_structure": "a calculated one from the Alexandria database"}, "ground_state": {"method": "r²SCAN", "program": "our DFT code", "energy_above_hull_meV_per_atom": 25, "magnetic_order": "ferromagnetic", "kind_of_order_is_decided_in_this_method": false}, "notes_on_the_results": {"notes": ["The remaining notes are on the crystal's structure and ground state.", "The magnetic order is undecided, since the lowest states are too close to rank with confidence.", "The ground state's Fermi level lies about 0.4 eV below a gap of about 2.7 eV, with 1 hole between them for every 15 atoms. The crystal's carriers and moments are those of holes in its anions' p bands. A functional without exact exchange spreads such holes too far, and so can a hybrid on the same symmetric structure. A real crystal would probably trap them, on single anions or in bonds between two, and not be a magnetic metal."]}, "run_times": {"this_property": ["Our DFT code, r²SCAN single point with Bader charges (15 atoms, 486 k-points, spin-polarised): 22 s on 16 vCPUs (AMD EPYC)."]}}